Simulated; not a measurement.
{"formula": "Cs3La2YO6", "space_group": "C2/m", "property": "relaxed structure and formation energy", "method": {"name": "r²SCAN", "program": "dft", "known_error": "On oxides and halides in our tests, it missed measured formation enthalpies by 0.07 eV per atom and volumes by 1% on average. Its competing phases and elements may have used any of our builds. Put on one zero, their energies agreed within 0.13 meV per atom in nine of ten, but about one magnetic run in fifty ended in another state."}, "notes": ["A learned potential took the relaxation's first steps, and DFT finished it. No distortion of lower symmetry was looked for, except any that an order of spins or orbitals brings, so the crystal may be unstable against one.", "The hull is built from a list of measured and predicted phases of these elements, in the same method. Most of those were relaxed by a learned potential and then loosely by DFT, which in a few left the potential's cell as it was.", "In our tests the cohesive energies of 22 transition metals missed by 0.4 eV per atom on average, and a compound carries its elements' errors in proportion.", "A label such as Cs1 counts that element's sites, in the structure's order.", "Our list of phases has no other structure of this formula, so none was compared.", "The gap in r²SCAN is typically 20 to 30% too narrow, by our tests."], "values": {"formation_energy_eV_per_atom": -2.821, "energy_above_hull_meV_per_atom": 9, "cohesive_energy_eV_per_atom": 5.41, "band_gap_eV": 3.03, "gap_is_direct": false, "least_direct_gap_eV": 3.1, "density_g_per_cm3": 5.88, "volume_Å3_per_atom": 20.26, "magnetic_order": "none", "dimensions_of_bonding": 3, "is_polar": false, "nearest_neighbours_Å": {"Y–O": 2.34, "La–O": 2.47, "Cs–O": 3.08}, "neighbours": {"Cs1": "6 O (4 at 3.09 and 2 at 3.18 Å)", "Cs2": "6 O (2 at 3.08, 2 at 3.09 and 2 at 3.20 Å)", "La": "6 O at 2.47 Å [LaO₆ octahedron, angles 77 to 100°]", "Y": "6 O at 2.34 Å [YO₆ octahedron, angles 82 to 98°]", "O1": "1 Y at 2.34 Å, 2 La at 2.47 Å and 3 Cs (2 at 3.08 and 1 at 3.18 Å)", "O2": "1 Y at 2.34 Å, 2 La at 2.47 Å and 3 Cs (2 at 3.09 and 1 at 3.20 Å)"}, "shortest_distances_of_other_pairs_Å": {"Cs–Cs": 3.66, "La–Y": 3.69, "La–La": 3.69}, "lowest_mixture_of_other_formulas": [{"formula": "CsLaO2", "space_group": "P6_3/mmc", "share_of_atoms": 0.667, "formation_energy_eV_per_atom": -2.801, "structure_is_from": "the Materials Project"}, {"formula": "CsYO2", "space_group": "P6_3/mmc", "share_of_atoms": 0.333, "formation_energy_eV_per_atom": -2.89, "structure_is_from": "the Materials Project"}], "energy_above_that_mixture_meV_per_atom": 9}, "structure": {"cell": {"a": 6.388, "b": 11.062, "c": 7.202, "beta": 107.16}, "sites": [["Cs", "2a", 0, 0, 0], ["Cs", "4g", 0, 0.3345, 0], ["La", "4h", 0, 0.1668, 0.5], ["Y", "2d", 0, 0.5, 0.5], ["O", "4i", 0.2381, 0, 0.6694], ["O", "8j", 0.2152, 0.3409, 0.6682]], "relaxed_in": "r²SCAN", "before_relaxation": {"source": "a calculated one from the Alexandria database", "space_group": "C2/m", "cell": {"a": 6.423, "b": 11.133, "c": 7.252, "beta": 107.09}, "sites": [["Cs", "2a", 0, 0, 0], ["Cs", "4g", 0, 0.3347, 0], ["La", "4h", 0, 0.1667, 0.5], ["Y", "2d", 0, 0.5, 0.5], ["O", "4i", 0.2356, 0, 0.6685], ["O", "8j", 0.2161, 0.3399, 0.6677]]}}, "notes_on_the_results": {"notes": ["Through its 6 O, La shares edges with 3 La and 3 Y. Through its 6 O, Y shares edges with 6 La. That count leaves out Cs.", "The formation energy is relative to bcc Cs, double hcp La, hcp Y (ferromagnetic in r²SCAN, unlike the real metal; the moments lower that metal by about 40 meV per Y atom) and O₂ molecules.", "No moments survive from a start with parallel spins.", "The band gap is indirect, from a point near k = (0.11, 0.02, 0.24) to the zone-boundary point k = (0, 1, 0). The least direct gap lies at the zone-boundary point k = (0.5, 0.5, −0.5). Here k is in the reciprocal axes of the conventional cell."]}, "run_times": {"relaxation_and_ground_state": ["The learned potential PET-MAD, first guess at the structure, which DFT may not use (12 atoms): 11 s on 4 vCPUs (AMD EPYC).", "r²SCAN single point, 2 runs (12 atoms): 29 s (36 k-points, spin-polarised) and 54 s (180 k-points) on 4 vCPUs (Intel Xeon).", "r²SCAN relaxation (12 atoms, 36 k-points, 5 steps): 23 s on 4 vCPUs (Intel Xeon).", "r²SCAN single point with band energies, 2 runs (12 atoms, 36 k-points): 13 s (bands at 75 k-points) and 23 s (bands at 108 k-points) on 16 vCPUs (Intel Xeon).", "r²SCAN single point with band energies (12 atoms, 36 k-points, bands at 44 k-points): 44 s on 4 vCPUs (Intel Xeon).", "Together these used 20 vCPU-minutes."]}}